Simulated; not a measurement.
{"formula": "Rb3Ba2PaO6", "space_group": "C2/m", "property": "relaxed structure and formation energy", "method": {"name": "r²SCAN", "program": "dft", "known_error": "On compounds of Pa to Cm in our tests, with or without rVV10, it missed over 50 measured formation enthalpies by 0.07 to 0.08 eV per atom and 147 volumes by 2.2% on average. Its competing phases and elements may have used any of our builds. Put on one zero, their energies agreed within 0.13 meV per atom in nine of ten, but about one magnetic run in fifty ended in another state."}, "notes": ["A learned potential took the relaxation's first steps, and DFT finished it. No distortion of lower symmetry was looked for, except any that an order of spins or orbitals brings, so the crystal may be unstable against one.", "The values with spin–orbit coupling rest on a further run, with no atom moved. All the others leave it out. With Pa to Cm we haven't tested the coupling's effect on the formation energy against measurement, and it can differ much between functionals and between programs.", "The hull is built from a list of measured and predicted phases of these elements, in the same method. Most of those were relaxed by a learned potential and then loosely by DFT, which in a few left the potential's cell as it was.", "In our tests the cohesive energies of Th to Cm missed by up to 1 eV per atom.", "A label such as Rb1 counts that element's sites, in the structure's order.", "The formation energy is relative to bcc Rb, bcc Ba, tetragonal Pa and O₂ molecules.", "Our list of phases has no other structure of this formula, so none was compared.", "Few compounds of Pa have been made, so a missing competing phase is likelier than usual.", "Protactinium has no stable isotope, so this crystal is radioactive.", "Where empty 5f levels set the gap, that in r²SCAN can be far narrower than a hybrid functional's, and we haven't tested it against measurement.", "With spin–orbit coupling a gap in r²SCAN is usually too narrow, so it needn't be nearer the real one than the gap without."], "structure": {"cell": {"a": 6.651, "b": 11.513, "c": 6.859, "beta": 108.94}, "sites": [["Rb", "2a", 0, 0, 0], ["Rb", "4g", 0, 0.3352, 0], ["Ba", "4h", 0, 0.1668, 0.5], ["Pa", "2d", 0, 0.5, 0.5], ["O", "4i", 0.2839, 0, 0.6871], ["O", "8j", 0.2018, 0.3608, 0.6875]], "relaxed_in": "r²SCAN", "before_relaxation": {"source": "a calculated one from the Alexandria database", "space_group": "C2/m", "cell": {"a": 6.715, "b": 11.634, "c": 6.957, "beta": 108.86}, "sites": [["Rb", "2a", 0, 0, 0], ["Rb", "4g", 0, 0.338, 0], ["Ba", "4h", 0, 0.1669, 0.5], ["Pa", "2d", 0, 0.5, 0.5], ["O", "4i", 0.2847, 0, 0.6861], ["O", "8j", 0.2007, 0.3617, 0.6868]]}}, "values": {"formation_energy_eV_per_atom": -2.725, "energy_above_hull_meV_per_atom": 0, "cohesive_energy_eV_per_atom": 5.2, "band_gap_eV": 3.63, "gap_is_direct": false, "least_direct_gap_eV": 3.73, "density_g_per_cm3": 5.74, "volume_Å3_per_atom": 20.7, "magnetic_order": "none", "formation_energy_with_spin_orbit_eV_per_atom": -2.735, "band_gap_with_spin_orbit_eV": 3.45, "least_direct_gap_with_spin_orbit_eV": 3.54, "dimensions_of_bonding": 3, "is_polar": false, "nearest_neighbours_Å": {"Pa–O": 2.21, "Ba–O": 2.71, "Rb–O": 2.88}, "neighbours": {"Rb1": "6 O (4 at 2.89 and 2 at 3.29 Å)", "Rb2": "6 O (2 at 2.88, 2 at 2.89 and 2 at 3.30 Å) [RbO₆ octahedron, uneven bonds, angles 68 to 104°]", "Ba": "6 O at 2.71 Å", "Pa": "6 O (4 at 2.21 and 2 at 2.22 Å) [PaO₆ octahedron]", "O1": "1 Pa at 2.22 Å, 2 Ba at 2.71 Å and 3 Rb (2 at 2.88 and 1 at 3.29 Å)", "O2": "1 Pa at 2.21 Å, 2 Ba at 2.71 Å and 3 Rb (2 at 2.89 and 1 at 3.30 Å)"}, "shortest_distances_of_other_pairs_Å": {"Rb–Rb": 3.79, "Ba–Pa": 3.84, "Ba–Ba": 3.84, "Rb–Pa": 3.92, "Rb–Ba": 3.93}, "lowest_mixture_of_other_formulas": [{"formula": "Rb3PaO4", "space_group": "P2/c", "share_of_atoms": 0.667, "formation_energy_eV_per_atom": -2.624, "structure_is_by_analogy": true}, {"formula": "BaO", "space_group": "Fm-3m", "share_of_atoms": 0.333, "formation_energy_eV_per_atom": -2.759, "structure_is_from": "the Materials Project"}], "energy_above_that_mixture_meV_per_atom": -56}, "notes_on_the_results": {"notes": ["Through its 6 O, Ba shares edges with 3 Ba and 3 Pa. Through its 6 O, Pa shares edges with 6 Ba. That count leaves out Rb.", "The relaxed crystal is itself among the listed phases, one from Alexandria.", "No moments survive from a start with parallel spins.", "The band gap is indirect, from the zone-boundary point k = (0.5, 0.5, −0.5) to Γ. The least direct gap lies at the zone-boundary point k = (0.5, 0.5, −0.5). Here k is in the reciprocal axes of the conventional cell."]}, "run_times": {"relaxation_and_ground_state": ["The learned potential PET-MAD, first guess at the structure, which DFT may not use (12 atoms): 19 s on 4 vCPUs (AMD EPYC).", "r²SCAN single point, 3 runs (12 atoms): from 16 s (3×3×3 k-mesh) to 37 s (36 k-points, spin-polarised) on 4 vCPUs (Intel Xeon), summing to 84 s.", "r²SCAN relaxation (12 atoms, 36 k-points, 5 steps): 25 s on 4 vCPUs (Intel Xeon).", "r²SCAN single point with band energies (12 atoms, 36 k-points, bands at 97 k-points): 10 s on 16 vCPUs (Intel Xeon).", "r²SCAN single point with band energies, 2 runs (12 atoms, 36 k-points): 23 s (bands at 33 k-points) and 23 s (bands at 15 k-points) on 4 vCPUs (Intel Xeon).", "r²SCAN+SOC single point with band energies, 2 runs (12 atoms, 3×3×3 k-mesh): 5 s (bands at 10 k-points) and 15 s (with a search for the band edges over many further k-points) on 16 vCPUs.", "Together these used 20 vCPU-minutes."]}}